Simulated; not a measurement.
{"formula": "NaYF4", "space_group": "P4/mmm", "property": "relaxed structure and formation energy", "method": {"name": "r²SCAN", "program": "dft", "known_error": "On oxides and halides in our tests, it missed measured formation enthalpies by 0.07 eV per atom and volumes by 1% on average. Its competing phases and elements may have used any of our builds. Put on one zero, their energies agreed within 0.13 meV per atom in nine of ten, but about one magnetic run in fifty ended in another state."}, "notes": ["A learned potential took the relaxation's first steps, and DFT finished it. No distortion of lower symmetry was looked for, except any that an order of spins or orbitals brings, so the crystal may be unstable against one.", "The hull is built from a list of measured and predicted phases of these elements, in the same method. Most of those were relaxed by a learned potential and then loosely by DFT, which in a few left the potential's cell as it was.", "In our tests the cohesive energies of 22 transition metals missed by 0.4 eV per atom on average, and a compound carries its elements' errors in proportion.", "The formation energy is relative to bcc Na, hcp Y (ferromagnetic in r²SCAN, unlike the real metal; the moments lower that metal by about 40 meV per Y atom) and F₂ molecules.", "The relaxed crystal is itself among the listed phases, one from the Materials Project.", "The gap of a halide in r²SCAN is typically 25 to 35% too narrow, by our tests."], "values": {"formation_energy_eV_per_atom": -3.992, "energy_above_hull_meV_per_atom": 19, "cohesive_energy_eV_per_atom": 5.44, "band_gap_eV": 7.78, "gap_is_direct": false, "least_direct_gap_eV": 7.87, "density_g_per_cm3": 3.99, "volume_Å3_per_atom": 13.04, "magnetic_order": "none", "dimensions_of_bonding": 3, "is_polar": false, "nearest_neighbours_Å": {"Y–F": 2.28, "Na–F": 2.39}, "neighbours": {"Na": "8 F at 2.39 Å [NaF₈ cube]", "Y": "8 F at 2.28 Å [YF₈ cube]", "F": "2 Y at 2.28 Å and 2 Na at 2.39 Å"}, "shortest_distances_of_other_pairs_Å": {"Na–Na": 3.79, "Y–Y": 3.79, "Na–Y": 3.82}, "lowest_mixture_of_other_formulas": [{"formula": "YF3", "space_group": "Pnma", "share_of_atoms": 0.667, "formation_energy_eV_per_atom": -4.486, "structure_is_from": "the Materials Project"}, {"formula": "NaF", "space_group": "Fm-3m", "share_of_atoms": 0.333, "formation_energy_eV_per_atom": -2.951, "structure_is_from": "the Materials Project"}], "energy_above_that_mixture_meV_per_atom": -17}, "measured": ["Measured on NaYF4 (β, fluorite structure, Fm-3m): density 3.87 g/cm³ (298 K).", "Measured on NaYF4 (alloy, P-6): formation enthalpy -2311 kJ/mol (298 K, oxide melt solution calorimetry).", "Measured on NaYF4 (alloy, P-6): formation enthalpy -2311 kJ/mol, or -3.992 eV/atom (298 K, oxide melt solution calorimetry)."], "structure": {"cell": {"a": 3.789, "c": 5.451}, "sites": [["Na", "1a", 0, 0, 0], ["Y", "1d", 0.5, 0.5, 0.5], ["F", "4i", 0, 0.5, 0.2675]], "relaxed_in": "r²SCAN", "before_relaxation": {"source": "a calculated one from the Alexandria database", "space_group": "P4/mmm", "cell": {"a": 3.838, "c": 5.564}, "sites": [["Na", "1a", 0, 0, 0], ["Y", "1d", 0.5, 0.5, 0.5], ["F", "4i", 0, 0.5, 0.2698]]}}, "notes_on_the_results": {"notes": ["Through its 8 F, Na shares edges with 4 Na and 8 Y. Through its 8 F, Y shares edges with 8 Na and 4 Y.", "The crystal lies 19 meV per atom above another structure of this formula, one from the Materials Project in space group P1. That structure has a formation energy of −4.011 eV per atom and 12.0 Å³ per atom, and is listed with 18 atoms in its primitive cell. On its own mesh of k-points, that structure's gap is 8.4 eV in r²SCAN.", "No moments survive from a start with parallel spins.", "The band gap is indirect, from M to Γ. The least direct gap lies at M."]}, "run_times": {"relaxation_and_ground_state": ["The learned potential PET-MAD, first guess at the structure, which DFT may not use (6 atoms): 12 s on 4 vCPUs (AMD EPYC).", "r²SCAN single point, 2 runs (6 atoms): 5 s (108 k-points, spin-polarised) and 5 s (490 k-points) on 4 vCPUs.", "r²SCAN relaxation (6 atoms, 108 k-points, 6 steps): 8 s on 4 vCPUs (AMD EPYC).", "r²SCAN single point with band energies, 2 runs (6 atoms, 108 k-points): 5 s (bands at 89 k-points) and 7 s (bands at 6 k-points) on 4 vCPUs (AMD EPYC).", "Together these used 2.8 vCPU-minutes."]}}